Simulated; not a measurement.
{"formula": "CuH", "space_group": "P6_3mc", "property": "relaxed structure and ground state", "method": {"name": "MS2", "program": "VASP 6.6.1", "in_general": "The crystal is relaxed with density functional theory in VASP, a plane-wave PAW code, using MS2, a meta-GGA functional, with spin. DFT starts from a learned potential's guess (PET-MAD or PET-OMat) where that lies near the starting structure, and from the starting structure too where the guess goes far. A few collinear magnetic orders are tried wherever a moment survives, and the relaxation keeps the starting symmetry unless such an order lowers it. All this is at 0 K, for perfectly ordered crystals, without zero-point energy, spin–orbit coupling, a Hubbard U or long-range dispersion forces. VASP gives the energies, forces and stresses, and our own optimiser moves the atoms and the cell, with the stress corrected for the finite cutoff. In our tests, runs on one structure settled in states up to 0.17 eV per atom apart, and volumes were up to 8% too small."}, "structure": {"cell": {"a": 2.816, "c": 4.528}, "sites": [["Cu", "2b", "1/3", "2/3", 0], ["H", "2b", "1/3", "2/3", 0.3794]], "relaxed_in": "MS2", "starting_structure": "a measured one from the Crystallography Open Database", "before_relaxation": {"space_group": "P6_3mc", "cell": {"a": 2.893, "c": 4.614}, "sites": [["Cu", "2b", "1/3", "2/3", 0], ["H", "2b", "1/3", "2/3", 0.385]]}}, "values": {"volume_Å3_per_atom": 7.77, "density_g_per_cm3": 6.89, "formation_energy_eV_per_atom": 0.178, "band_gap_eV": 0.68, "least_direct_gap_eV": 1.51, "magnetic_order": "none"}, "measured": ["Measured at an unlisted temperature: a = 2.893 Å and c = 4.614 Å (Wyckoff, Crystal Structures, volume 1, 1963; COD 9008866). The relaxed volume is 7.0% smaller. In the measured cell, the relaxed fractional coordinates put every atom within 0.02 Å of its measured place."], "notes_on_the_results": {"notes": ["Relaxed CuH: space group P6_3mc, 4 atoms in the primitive cell, 7.77 Å³ per atom, 6.89 g/cm³", "Neighbours: Cu has 4 H at 1.72 Å and 12 Cu (6 at 2.79 and 6 at 2.82 Å) [CuH₄ tetrahedron]. H has 4 Cu at 1.72 Å.", "Formation energy: 0.178 eV per atom, from fcc Cu (space group Fm-3m) and H₂ molecules.", "Magnetism: no moments survive from a start with parallel spins.", "Band gap (MS2): 0.68 eV, indirect, from a point near k = (0.24, 0.24, 0) to Γ. The least direct gap is 1.51 eV, at a point near k = (0.33, 0.32, 0). Here k is in the reciprocal axes of the conventional cell."]}, "run_times": {"this_calculation": ["VASP, MS2 single point, 3 runs (4 atoms): from 33 s (196 k-points, spin-polarised, light settings) to 51 s (864 k-points) on 4 vCPUs, summing to 2.2 min.", "The learned potential PET-OMat, finite-difference Hessian to precondition DFT's relaxation (4 atoms): 9 s on 4 vCPUs (AMD EPYC).", "VASP, MS2 relaxation (4 atoms, 405 k-points, 4 steps): 1.7 min on 4 vCPUs (Intel Xeon).", "VASP, MS2 single point with band energies (4 atoms, 847 k-points, bands at 363 k-points): 2.9 min on 4 vCPUs (AMD EPYC).", "Together these used 28 vCPU-minutes."]}}